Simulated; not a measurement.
{"formula": "Ca6NiSb2", "space_group": "P-62m", "property": "a calculation that gave no result", "of": {"calculation": "a Mössbauer calculation", "settings": {"element": "Sb"}}, "method": {"name": "a Mössbauer calculation, for the crystal as relaxed in r²SCAN+rVV10", "program": "dft"}, "notes": ["The remaining notes are on the crystal's structure and ground state.", "r²SCAN+rVV10 can choose the wrong magnetic order, or give one to a crystal that really has none."], "caution": "The crystal's structure or ground state is in some doubt; see the notes after the results.", "structure": {"cell": {"a": 8.214, "c": 4.525}, "sites": [["Ca", "3f", 0.4063, 0, 0], ["Ca", "3g", 0.7574, 0, 0.5], ["Ni", "1a", 0, 0, 0], ["Sb", "2d", "1/3", "2/3", 0.5]], "relaxed_in": "r²SCAN+rVV10", "starting_structure": "a calculated one from the Alexandria database"}, "ground_state": {"method": "r²SCAN+rVV10", "program": "dft", "energy_above_hull_meV_per_atom": 72, "magnetic_order": "antiferromagnetic"}, "notes_on_the_results": {"notes": ["The electrons settled in another state when they were calculated again.", "The remaining notes are on the crystal's structure and ground state.", "In its magnetic order, a distortion strains the crystal by up to 1.0% and shifts atoms by up to 0.06 Å, which is averaged out in the structure that is given.", "Calculated moments can open a gap as narrow as this crystal's in one that is really a metal, as r²SCAN's do in TaSe₂, though a real gap may also be wider."]}, "run_times": {"this_calculation": ["r²SCAN+rVV10 single point with electric field gradients, 2 runs (18 atoms, 72 k-points, spin-polarised): 6.0 to 8.2 min each on 16 vCPUs (Intel Xeon)."]}}